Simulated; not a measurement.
{"formula": "SrNi2Ge", "space_group": "P6_3/mmc", "property": "surface energy and work function", "of": {"face": "(1 0 -1 0)", "terminations": ["SrNi2, with SrNi2 at 1.18 Å beneath it as cut", "2 Ge, with SrNi2 at 1.18 Å beneath it as cut"]}, "method": {"name": "r²SCAN on a slab", "program": "dft", "known_error": "In our r²SCAN tests, work functions were 0.2 eV too low on average and up to 0.7 (37 faces of 16 crystals), and five elements' mean surface energies within 21% of measurement; compounds' are untested."}, "notes": ["The slab has no spin, so any moment that Ni would take up at the face is left out.", "The surface stress is rough: in our test on one face of a metal, it went from 0.8 to 1.9 N/m with the mesh and the thickness.", "The cut breaks 14.0 Ni–Ge (2.39 Å), 14.0 Sr–Ge (3.53 Å), 9.3 Sr–Ni (3.28 Å) and 4.7 Ni–Ni (2.46 Å) bonds per nm², for the two new faces together.", "The slab's two sides differ, so its energy and stress are their means, and any pair of numbers is in the order of the terminations.", "The slab is bare and stoichiometric. A learned potential (PET-OMat) chose its cut and starting positions, from which r²SCAN relaxed it, with its middle held. A reconstruction may have been missed, and no other thickness was tried."], "structure": {"cell": {"a": 4.096, "c": 10.477}, "sites": [["Sr", "2c", "1/3", "2/3", 0.25], ["Ni", "4f", "1/3", "2/3", 0.5325], ["Ge", "2a", 0, 0, 0]], "relaxed_in": "r²SCAN", "starting_structure": "a calculated one from the Materials Project", "slab": {"atoms": 24, "thickness_A": 10.6, "surface_cell": {"a": 4.1, "b": 10.48, "gamma": 90.0}}}, "values": {"mean_surface_energy_J_per_m2": 1.41, "work_function_eV": [3.06, 4.29], "mean_tensile_surface_stress_averaged_over_directions_N_per_m": 0.0, "outer_atoms_move_out_from_slab_middle_A": [{"Sr": 0.0, "Ni": -0.19}, {"Ge": -0.2}]}, "ground_state": {"method": "r²SCAN", "program": "dft", "energy_above_hull_meV_per_atom": 1, "magnetic_order": "none"}, "notes_on_the_results": {"notes": ["Another cut of this face gives 1.39 J/m²."]}, "run_times": {"this_property": ["The learned potential PET-OMat, first guess at the structure, which DFT may not use (8 atoms): 8 s on 4 vCPUs (Intel Xeon).", "The learned potential PET-OMat, screening and relaxations of candidate slabs, 3 runs (at most 112 atoms): from 41 s (1 face) to 3.9 min (14 faces) on 16 vCPUs, summing to 5.4 min.", "r²SCAN relaxation in a fixed cell, 2 runs (cell with vacuum): 17 s (8 atoms, 81 k-points, 4 steps) and 80 s (16 atoms, 54 k-points, 5 steps) on 4 vCPUs.", "r²SCAN relaxation in a fixed cell, 4 runs (cell with vacuum): from 48 s (24 atoms, 36 k-points, 5 steps) to 2.9 min (64 atoms, 18 k-points, 5 steps) on 16 vCPUs (AMD EPYC), summing to 7.6 min.", "r²SCAN single point, 6 runs: from 12 s (8 atoms, 1,372 k-points) to 2.3 min (8 atoms, 1,400 k-points) on 4 vCPUs, summing to 8.9 min.", "r²SCAN single point, 5 runs: from 64 s (24 atoms, 84 k-points, cell with vacuum) to 2.9 min (64 atoms, 42 k-points, cell with vacuum) on 16 vCPUs (AMD EPYC), summing to 10 min.", "Together these used 6.9 vCPU-hours.", "These runs were for 6 cuts of its faces together."]}}